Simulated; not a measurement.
{"formula": "ZnS", "space_group": "P6_3mc", "property": "spontaneous polarisation and its reversal", "method": {"name": "r²SCAN, by the Berry phase along a path from a relaxed non-polar structure, at 0 K", "program": "The DFT code, with our own scripts for that structure, the path, the branch and the barrier", "known_error": "The error of these figures isn't known, since our tests against measurement counted no such run."}, "notes": ["Of six far references that were found, DFT was given only the two that a learned potential, PET-OMat, chose after relaxing each itself. No value here is the potential's.", "References were sought only in the crystal's primitive cell. An antipolar order that needs a larger cell wasn't tried, and could lie far lower, even below the crystal.", "The search can miss a real ferroelectric, as in our tests it did NaNO₂, which reverses by turning its groups.", "The remaining notes are on the crystal's structure and ground state.", "The gap in r²SCAN is typically 20 to 30% too narrow, by our tests."], "caution": "Some of these results are doubtful; see the notes after them.", "values": {"spontaneous_polarisation_μC_per_cm2": null, "switching_barrier_upper_bound_meV_per_atom": null, "polar_well_depth_upper_bound_meV_per_atom": null, "ideal_switching_field_upper_bound_MV_per_cm": null}, "structure": {"cell": {"a": 3.811, "c": 62.244}, "sites": [["Zn", "2a", 0, 0, 0], ["Zn", "2a", 0, 0, 0.15], ["Zn", "2a", 0, 0, 0.2999], ["Zn", "2b", "1/3", "2/3", 0.05], ["Zn", "2b", "1/3", "2/3", 0.1999], ["Zn", "2b", "1/3", "2/3", 0.3499], ["Zn", "2b", "1/3", "2/3", 0.45], ["Zn", "2b", "1/3", "2/3", 0.6], ["Zn", "2b", "1/3", "2/3", 0.7499], ["Zn", "2b", "1/3", "2/3", 0.9], ["S", "2a", 0, 0, 0.0375], ["S", "2a", 0, 0, 0.1874], ["S", "2a", 0, 0, 0.3374], ["S", "2b", "1/3", "2/3", 0.0875], ["S", "2b", "1/3", "2/3", 0.2374], ["S", "2b", "1/3", "2/3", 0.3874], ["S", "2b", "1/3", "2/3", 0.4875], ["S", "2b", "1/3", "2/3", 0.6375], ["S", "2b", "1/3", "2/3", 0.7874], ["S", "2b", "1/3", "2/3", 0.9375]], "relaxed_in": "r²SCAN", "starting_structure": "a calculated one from the Materials Project"}, "ground_state": {"method": "r²SCAN", "program": "dft", "energy_above_hull_meV_per_atom": 0, "magnetic_order": "none"}, "notes_on_the_results": {"notes": ["This run failed a check, so its figures are only in these notes, as calculated, and aren't given as values. The route that was found is so long and so high that it says little of the crystal's own polarisation.", "The polarisation came out as 63.7 μC/cm², along +c. The polarisation is the change from the reference, a non-polar structure halfway to the reversed crystal, on the one branch that the Berry phase follows over 12 points of a path from there to the crystal, which are interpolated and not relaxed. It is the charge that this route carries, and one that moves other atoms, or turns whole molecules, can give another size or the opposite sign.", "Relaxed with its symmetry held, the reference has space group Cmce, and came out 176 meV per atom above the crystal.", "With its own axes and origin, it has a = 3.905 Å, b = 6.714 Å and c = 64.452 Å, with Zn at 8f (0, 0.003, 0.1318), Zn at 8f (0, 0.0037, 0.0338), Zn at 8f (0, 0.1681, 0.7262), Zn at 8f (0, 0.1692, 0.3355), Zn at 8f (0, 0.1699, 0.4339), S at 8f (0, 0.0042, 0.0737), S at 8f (0, 0.0035, 0.1719), S at 8f (0, 0.1674, 0.2762), S at 8f (0, 0.1686, 0.3756) and S at 8f (0, 0.1693, 0.4739).", "From the reference to the crystal, the crystal's sites move along the polarisation by Zn1 +0.23, Zn2 +1.33, Zn3 +0.70, Zn4 +1.33, Zn5 +0.35, Zn6 +0.85, Zn7 +1.21, Zn8 +0.23, Zn9 +1.43, Zn10 +0.13, S1 +0.07, S2 +0.03, S3 −0.08, S4 −0.07, S5 +0.19, S6 −0.20, S7 −0.08, S8 +0.08, S9 +0.07 and S10 −0.03 Å, measured from the mean of the S atoms. The largest shift in any direction is 1.90 Å, of Zn.", "Barrier to reversal: at most 362 meV per atom, at 46% of the way from the crystal to the reference. The points between the two are interpolated and not relaxed, so the hump may be far smaller or absent on a better path, and another route could be easier. Without the hump, the barrier would be the reference's own height.", "Ideal switching field: at most 129 MV/cm, from the path's steepest slope of the energy against the polarisation, with the whole crystal turning over at once. Real crystals switch at far lower fields, by moving the walls between domains, if they don't break down first.", "The path has a gap at every point that was calculated, and the reference's is 2.60 eV.", "The search found only far references, which take a large shear, or a shift of over 1.2 Å for some atom or 0.56 Å as a root mean square. A real crystal may well not switch by so long a route.", "A path with a barrier of over 300 meV per atom doesn't show that a field could reverse the crystal."]}, "run_times": {"this_property": ["The learned potential PET-OMat, screening of polarisation-switching paths (40 atoms, 6 paths): 82 s on 4 vCPUs (AMD EPYC).", "r²SCAN relaxation, 6 runs (40 atoms): from 12 s (36 k-points, 2 steps) to 4.4 min (36 k-points, 17 steps) on 16 vCPUs, summing to 7.6 min.", "r²SCAN single point with band energies, 2 runs (40 atoms, 36 k-points): 21 s (bands at 45 k-points) and 36 s (bands at 35 k-points) on 16 vCPUs.", "r²SCAN single point with Berry-phase polarisation, 12 runs (40 atoms, 98 k-points): 32 s to 2.0 min each on 16 vCPUs, summing to 14 min.", "Together these used 6.1 vCPU-hours."]}}